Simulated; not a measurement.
{"step": "Ru(CH2CHCH2)2(cod)* → Ru(CH2CHCH2)(CH2CCH2)(cod)* + H*", "covered_by": "NH*, 12 in the cell, or 7.5 a nm²", "abbreviations": {"cod": "1,5-cyclooctadiene, C8H12"}, "face": "Ru(0001)", "about": "Part of a network of reactions for the thermal atomic layer deposition of Ru on itself. The slab was cut from the crystal at rev-vdW-DF2's lattice (a = 2.711, c = 4.276 Å), and is 6.4 Å thick, with its lowest 50% of atoms held. In rev-vdW-DF2's tests of this slab with Cl, CO and an adatom, a finer k-mesh than the energies' moved an energy of adsorption by up to 0.01 eV (0.5%), a wider cell (where the site was the same) by 0.01 eV (0.6%), and more held layers by 0.07 eV (3.3%), where the percentages are of those energies' mean size.", "method": "Plane-wave PAW DFT in our DFT code. rev-vdW-DF2 made the structures and vibrations, from starts that learned potentials proposed, and r²SCAN+rVV10, optB88-vdW and RPBE are single points on those structures. optB88-vdW is close kin to rev-vdW-DF2, so their agreement shows little. RPBE has no dispersion, so it binds large fragments too weakly, to the slab and to each other. A star marks what is adsorbed. Energies are electronic, with no zero-point energy unless they say so. PET-MAD ran with D3 dispersion. The slab is Ru100, with its lowest 50 atoms held, in a cell of 1.59 nm² by 27.5 Å, with a dipole correction. Its k-mesh is 2×2 shifted for structures and 3×3 shifted for energies, which are extrapolated from a Gaussian smearing of 0.2 eV. Each energy had a search for lower electronic states. rev-vdW-DF2's also tested for a magnet, and the other methods have spin only where it found one. In a bond or a structure the slab's atoms are marked (s) and the layer's (l), and z is from the slab's highest atom under the layer alone. Atoms count as bonded within 1.22 times the sum of their covalent radii plus 0.1 Å, and hollows of different stacking aren't told apart. Wavenumbers are with the slab held still, so by the reduced mass the stretch of a bond to one of its atoms is too low, by up to about half where that atom is much the lighter. The layer is held still too, so the stretch of a heavy atom's bond to one of its light atoms can be several times too low. The layer's copies are spectators, and whatever the equation names is added to them. Every structure has that same count, which stay whole on the slab but are arranged anew, and its energy is taken against the layer alone, as its own search arranged it, which needn't be the lowest way. What is added can squeeze the spectators into the rest of a small cell, which can cost more than on a wide face at this coverage. Only a metal atom that is added, bare or in a complex, may bond to spectators, and not if one of its ligands is their like. Any other bond to one counts as another species, and so as another step. Whether such a layer would form, or last at a process's temperature, isn't tested here. Each reactant and product is at its lowest found, in a cell of its own with the whole layer. But Ru(CH2CHCH2)2(cod)* was sought by landing the free molecule, so a lower form may lie behind a barrier. A path may pass through such a form, and the values still count from the given one.", "the_layer_alone_in_rev-vdW-DF2": {"copies_by_their_bonds": {"N to 3 Ru": 12}}, "search": "The learned potential PET-MAD began 18 scans and 40 guesses with the bonds half made, tried tops in 64 further arrangements of the spectators, and refined the lowest. DFT tried 1 of its lowest paths, and a lower one may exist. Moves between sites, of the spectators too, are taken to be faster than the step.", "known_errors": ["Against 15 barriers of small molecules on Ru, Rh, Ir and NiAl, derived from measurements (three are those of functionals that match molecular beams, one of them RPBE), the mean absolute error was 0.41 eV (46% of the mean size) in rev-vdW-DF2, 0.50 (55%) in r²SCAN+rVV10, 0.35 (39%) in optB88-vdW and 0.16 (18%) in RPBE. On average rev-vdW-DF2 put the 7 from the gas 0.56 eV (77%) too low, the 5 splittings on the surface 0.29 eV (31%) too low and the 3 recombinations 0.28 eV (22%) too high. In rev-vdW-DF2, 29 differences between them of over 0.2 eV (0.87 on average) were 58% off, and 86% had the right sign. So rev-vdW-DF2 missed our pass mark (0.2 eV and 25%, with differences under 50% off and 85% right in sign). RPBE met it. Trends between faces are barely tested. No measured case had a halogen, a precursor or a large ligand, or was on Mo or a silicide.", "In all 26 whole reactions that were checked against tabulated enthalpies (of metal halides, carbonyls and RuO₄), all four methods put the way from the gaseous precursor to the film too far uphill, by a mean 1.6 to 1.9 eV a molecule (47% to 57% of the mean size). Their spread doesn't show this error, and how it's shared among the steps is unknown.", "That check is of clean faces. Among spectators only two values were checked, water's binding among O on Ru and CO's barrier to burning among O on Rh (with 0.44 of a layer, against the measured 0.5), and the mean absolute error was 0.18 eV (20% of the mean size) in rev-vdW-DF2, 0.33 (37%) in r²SCAN+rVV10, 0.18 (21%) in optB88-vdW and 0.27 (30%) in RPBE. These are too few for a pass.", "A lower arrangement may exist. A fragment that is no step's reactant has seldom had such a start.", "Of 161 random states and tops on covered faces, a search twice as long from another seed found one lower by over 0.1 eV for 29 (18%), by 1.12 eV at most, and only a higher one for 25. It found one for 1 of the 2 that had none.", "In 14 random cases with no spin in the narrower cells, VASP's r²SCAN+rVV10 gave the saddles' heights over their two ends within 0.008 eV of this program's on average (1.0% of their mean size), and 0.04 eV at worst."], "outcome": "The top is a saddle that was converged on DFT's forces, with a negative curvature along its mode. DFT relaxations from its two sides gave the structures before and after it. Those could stop at 0.05 eV/Å, so either may be a shelf and no true minimum.", "top_above_the_reactants_eV": {"covered": {"rev-vdW-DF2": 0.62, "r²SCAN+rVV10": 0.46, "optB88-vdW": 0.92, "RPBE": 1.68, "range": "1.22 eV, 133% of their mean size (0.46 eV without RPBE)"}, "clean": {"rev-vdW-DF2": 0.35, "r²SCAN+rVV10": 0.32, "optB88-vdW": 0.52, "RPBE": 1.12}}, "top_above_the_free_molecule_eV": {"covered": {"rev-vdW-DF2": -0.2, "r²SCAN+rVV10": -0.62, "optB88-vdW": -0.14, "RPBE": 2.16, "range": "2.78 eV, 356% of their mean size (0.48 eV without RPBE)", "signs": "differ, but only by RPBE's"}, "clean": {"rev-vdW-DF2": -1.12, "r²SCAN+rVV10": -1.56, "optB88-vdW": -0.94, "RPBE": 1.6}}, "rise_of_the_top_from_the_clean_face_eV": {"rev-vdW-DF2": 0.92, "r²SCAN+rVV10": 0.94, "optB88-vdW": 0.8, "RPBE": 0.57, "range": "0.37 eV, 46% of their mean size (0.14 eV without RPBE)", "signs": "agree"}, "rates": {"about": "By transition-state theory, at kT/h over the highest in free energy of the top and the two sides, with no tunnelling, diffusion or count of equivalent paths. Where two fragments meet, a constant is per site, and is to be multiplied by both coverages. The adsorbate's atoms vibrate harmonically on a rigid slab, with imaginary modes and those under 50 cm⁻¹ raised to that, which understates the entropy of what is loosely bound. They leave out the layer's own vibrations and the entropy of its arrangements. The products apart have no energy here, so no rise to them is counted.", "°C": [200, 300, 400], "forward": {"rev-vdW-DF2_zero_point_change_to_the_top_eV": -0.24, "rev-vdW-DF2_prefactor_over_the_top_at_300_°C_per_s": "2.0e+12", "log10_rate_constant_per_s": {"rev-vdW-DF2": [8.2, 9.0, 9.6], "r²SCAN+rVV10": [9.9, 10.4, 10.8], "optB88-vdW": [4.9, 6.3, 7.3], "RPBE": [-3.2, -0.4, 1.6], "range": [13.1, 10.8, 9.2], "range_without_RPBE": [5.0, 4.1, 3.5]}}, "from_the_gas": {"about": "Of an ideal gas that is trapped at every collision, and then either leaves or takes this step, on 15 sites a nm². It assumes a free way to where the path begins, which may be a ready hole in the layer, so the real chance may be orders of magnitude lower.", "collisions_per_site_and_s_at_10_Pa": [4700.0, 4300.0, 4000.0], "log10_chance_per_collision_if_the_way_in_is_free": {"rev-vdW-DF2": [-0.9, -1.4, -1.8], "r²SCAN+rVV10": [0.0, 0.0, 0.0], "optB88-vdW": [-1.6, -2.0, -2.3], "RPBE": [-26.0, -22.2, -19.5], "range": [26.0, 22.2, 19.5], "range_without_RPBE": [1.6, 2.0, 2.3]}}}, "in_rev-vdW-DF2": {"apart": {"Ru(CH2CHCH2)2(cod)*": "no bond to the slab"}, "along_the_path": {"before": {"eV_against_the_top_on_the_structures_mesh": -0.57, "parting_C13–H14_Å": 1.11, "bonded": "C to 1 Ru (×3)"}, "top": {"eV_against_the_top_on_the_structures_mesh": 0.0, "parting_C13–H14_Å": 1.63, "bonded": "C to 1 Ru (×2); C to 3 Ru; H to 1 Ru"}, "after": {"eV_against_the_top_on_the_structures_mesh": -0.55, "parting_C13–H14_Å": 3.08, "bonded": "C to 1 Ru (×2); C to 3 Ru; H to 3 Ru"}}, "at_the_top": {"bonds_to_the_slab_Å": {"C10–Ru(s)": [2.37], "C13–Ru(s)": [2.11, 2.33, 2.33], "H14–Ru(s)": [1.67], "C15–Ru(s)": [2.28]}, "own_bonds_Å": {"Ru1–C2": 2.21, "Ru1–C5": 2.19, "C2–C5": 1.42, "Ru1–C7": 2.24, "C5–C7": 1.41, "Ru1–C10": 2.22, "C10–C13": 1.49, "Ru1–C15": 2.28, "C13–C15": 1.47, "Ru1–C18": 2.18, "Ru1–C20": 2.18, "C18–C20": 1.42, "C20–C22": 1.52, "C22–C25": 1.54, "Ru1–C28": 2.19, "C25–C28": 1.52, "Ru1–C30": 2.18, "C28–C30": 1.42, "C30–C32": 1.51, "C18–C35": 1.52, "C32–C35": 1.54}, "bader_charge_e": -0.45, "bader_charges_e": {"Ru1": 0.78, "C2": -0.12, "C5": -0.08, "C7": -0.13, "C10": -0.26, "C13": -0.24, "C15": -0.26, "C18": -0.1, "C20": -0.1, "C22": 0.05, "C25": 0.04, "C28": -0.14, "C30": -0.09, "C32": 0.06, "C35": 0.05}, "work_function_eV": {"the_layer_alone": 3.21, "with_it": 3.29}, "wavenumbers_cm-1": "809i 27 43 55 72 93 97 144 165 184 193 224 234 241 261 274 293 300 325 330 347 374 384 389 398 412 464 479 500 517 553 558 578 642 683 693 741 753 773 776 807 810 818 823 847 858 861 875 880 889 902 908 913 960 963 971 984 985 997 1003 1034 1064 1083 1131 1142 1163 1177 1191 1200 1212 1219 1232 1277 1284 1309 1313 1342 1347 1356 1376 1383 1420 1430 1437 1447 1449 1454 1465 1483 1846 2876 2883 2912 2917 2921 2930 2946 2950 2957 2978 2991 3000 3010 3013 3017 3018 3030 3088 3094 3098 3151", "to_the_nearest_spectators_Å": ["H6–H(l) 2.23", "H16–N(l) 2.32", "H8–H(l) 2.34"], "structure_Å": "Ru1 0.00 0.00 4.02; C2 -0.25 1.90 5.13; H3 -0.31 1.67 6.19; H4 0.43 2.72 4.88; C5 -1.37 1.68 4.28; H6 -1.50 2.28 3.37; C7 -2.14 0.51 4.43; H8 -2.87 0.29 3.65; H9 -2.38 0.11 5.41; C10 0.58 1.12 2.20; H11 1.64 0.84 2.14; H12 0.41 2.20 2.26; C13 -0.48 0.31 1.55; H14 -1.89 1.13 1.67; C15 -0.68 -1.03 2.11; H16 -1.69 -1.42 2.23; H17 0.15 -1.73 2.26; C18 -0.05 -0.96 5.98; H19 -0.87 -0.51 6.57; C20 -0.43 -1.90 4.99; H21 -1.50 -2.13 4.91; C22 0.48 -3.01 4.50; H23 0.52 -3.83 5.25; H24 0.03 -3.46 3.60; C25 1.90 -2.51 4.15; H26 2.58 -2.65 5.01; H27 2.30 -3.12 3.33; C28 1.90 -1.05 3.71; H29 2.22 -0.92 2.66; C30 2.11 0.05 4.57; H31 2.57 0.94 4.13; C32 2.32 -0.07 6.07; H33 3.35 -0.41 6.29; H34 2.23 0.94 6.51; C35 1.28 -1.00 6.72; H36 1.66 -2.03 6.76; H37 1.13 -0.70 7.77; Ru(s) 0.95 1.06 -0.14; Ru(s) -0.39 -1.29 -0.14; Ru(s) -1.74 1.05 0.01; H(l) -1.85 4.16 2.23; N(l) -3.15 -2.85 1.15; H(l) -4.55 -0.48 2.20"}}, "notes": ["Ru(CH2CHCH2)2(cod)* is bound differently on the clean face (C to 2 Ru; H to 1 Ru; C to 1 Ru), so the two faces' values are of unlike states.", "The two faces' tops are bound in unlike ways, so their difference includes a change of path.", "In RPBE the reactant lies above the free molecule at this structure, so barriers and rates from that state mean little there."], "doubts": ["The barrier to getting through the layer from the gas has no estimate here, and may be what limits this step.", "Some of these results are doubtful; see the notes after them."], "notes_on_the_results": {"doubts": ["On PET-MAD 13 of 112 starts of Ru(CH2CHCH2)2(cod)* on the clean face broke up, so it may split as it lands. Its state is only the lowest that stayed whole."]}, "run_times": ["a search for a fragment's layers with the learned potential PET-MAD (162 atoms): 2,599 s on 16 vCPUs (AMD EPYC).", "anneals by molecular dynamics, and relaxations with a learned potential, and not DFT (124 atoms): 93 s on one shared H100.", "relaxations with a learned potential, and not DFT (124 atoms): 1 s on one shared H100.", "rev-vdW-DF2 relaxation of a slab in our DFT code, 4 runs (124 atoms): 105 to 121 s each on 16 vCPUs (AMD EPYC).", "rev-vdW-DF2 single point on a slab in our DFT code, with a search for lower electronic states, 3 runs (124 atoms): 66 to 900 s each on 16 vCPUs (AMD EPYC).", "a search for a fragment's poses with the learned potential PET-MAD (137 atoms): 1,658 s on 16 vCPUs (Intel Xeon).", "a search for a step's saddles with the learned potential PET-MAD, 2 runs (137 to 161 atoms): 3,026 to 3,609 s each on 16 vCPUs (Intel Xeon).", "a search for a fragment's poses among spectators with the learned potential PET-MAD (161 atoms): 427 s on 16 vCPUs (Intel Xeon).", "rev-vdW-DF2 search for a saddle and its ends in our DFT code, with the learned potential PET-MAD choosing the steps (161 atoms): 2,167 s on 16 vCPUs (Intel Xeon).", "r²SCAN+rVV10 single point on a slab in our DFT code, with a search for lower electronic states, 2 runs (124 to 161 atoms): 358 to 1,089 s each on 16 vCPUs (AMD EPYC, Intel Xeon).", "optB88-vdW single point on a slab in our DFT code, with a search for lower electronic states, 2 runs (124 to 161 atoms): 111 to 245 s each on 16 vCPUs (AMD EPYC, Intel Xeon).", "RPBE single point on a slab in our DFT code, with a search for lower electronic states, 2 runs (124 to 161 atoms): 78 to 159 s each on 16 vCPUs (AMD EPYC, Intel Xeon).", "a run of our DFT code that needed more memory (161 atoms): 503 s on 16 vCPUs (AMD EPYC).", "rev-vdW-DF2 single point on a slab in our DFT code, with a search for lower electronic states (161 atoms): 571 s on 32 vCPUs (AMD EPYC).", "rev-vdW-DF2 force constants of an adsorbate by finite differences in our DFT code, 7 runs (161 atoms): 1,159 to 2,281 s each on 16 vCPUs (AMD EPYC, Intel Xeon)."]}